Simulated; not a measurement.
{"formula": "AgCrO2", "space_group": "R-3m", "property": "dielectric response", "method": {"name": "r²SCAN+U (U = 1 eV on Cr) finite displacements for the vibrations and the Born charges, by forces and Berry phases, and HSE06 perturbation theory for the electronic permittivity, at 0 K, in its magnetic order", "program": "dft", "known_error": "In our tests of this method on magnetic insulators in which HSE06 gave a value, most of them with a U, the electronic permittivity was typically 5% from the measured one (12 crystals, whose mean errors reached 10%), and the static one typically 7% (15, many measured at room temperature, whose mean errors reached 21%)."}, "notes": ["The indices and the reflectance, at normal incidence, hold well below the gap and above the vibrations, and the polarisability is by Clausius and Mossotti's relation. A single permittivity is a mean over directions, and the single index and the reflectance follow from the mean electronic permittivity. The principal indices are listed lowest first, and the birefringence is their spread.", "Tensors have x along a and y in the plane of a and b, and a Born tensor is that of the atom at its site's listed position, with a row for each direction of the field.", "The listed frequencies are harmonic, at Γ and transverse, with each degenerate set given once. Stability away from Γ wasn't calculated.", "The remaining notes are on the crystal's structure and ground state.", "In our tests on oxides, the gap in r²SCAN with a U missed measured ones by 0.5 eV on average, and was about as often too wide as too narrow.", "r²SCAN+U can choose the wrong magnetic order, or give one to a crystal that really has none."], "caution": "Some of these results are doubtful; see the notes after them.", "values": {"static_permittivity": 9.26, "electronic_permittivity": 5.93, "ionic_permittivity": 3.32, "refractive_index": 2.44, "principal_refractive_indices": [2.362, 2.472, 2.472], "birefringence": 0.11, "reflectance_below_the_gap": 0.175, "electronic_polarisability_Å3_per_formula_unit": 7.14, "static_permittivity_tensor": [[10.2, 0, 0], [0, 10.2, 0], [0, 0, 7.33]], "electronic_permittivity_tensor": [[6.11, 0, 0], [0, 6.11, 0], [0, 0, 5.58]], "born_charges_e": [{"site": "Ag", "mean": 1.12, "tensor": [[0.69, 0, 0], [0, 0.69, 0], [0, 0, 1.98]]}, {"site": "Cr", "mean": 3.15, "tensor": [[3.72, 0, 0], [0, 3.72, 0], [0, 0, 2.0]]}, {"site": "O", "mean": -2.14, "tensor": [[-2.21, 0, 0], [0, -2.21, 0], [0, 0, -1.99]]}], "infrared_active_frequencies_cm-1": [91, 307, 489, 618], "permittivity_that_each_adds": [0.24, 0.05, 2.5, 0.53], "other_optical_frequencies_cm-1": [457, 640], "highest_polar_longitudinal_frequency_cm-1": 701}, "structure": {"cell": {"a": 2.996, "c": 18.548}, "sites": [["Ag", "3a", 0, 0, 0], ["Cr", "3b", 0, 0, 0.5], ["O", "6c", 0, 0, 0.1131]], "relaxed_in": "r²SCAN+U (U = 1 eV on Cr)", "starting_structure": "a measured one from the Crystallography Open Database"}, "ground_state": {"method": "r²SCAN+U", "program": "dft", "energy_above_hull_meV_per_atom": 0, "magnetic_order": "antiferromagnetic"}, "notes_on_the_results": {"notes": ["Perturbation theory here doesn't take r²SCAN with spin, so the electronic permittivity is HSE06's, on the same structure. The field's k-mesh was a little too coarse. So HSE06's response is corrected by half of the change that PBEsol+U shows from that mesh to a converged one, since HSE06's electronic permittivity changed by about that share in our tests. Uncorrected, the mean electronic permittivity is 5.82.", "Of the 3.32 that the ions add to the mean permittivity, 2.50 comes from the vibration at 489 cm⁻¹ (kinetic energy 65% O and 34% Cr) and 0.53 from that at 618 cm⁻¹ (76% O and 22% Cr). The lowest vibration that adds 0.1 or more is at 91 cm⁻¹ (44% Ag, 38% Cr and 18% O), and adds 0.24. The polar vibrations' mean frequency, weighted by what each adds and taken over inverse squares, is 283 cm⁻¹.", "The lowest optical vibration's kinetic energy is 44% Ag, 38% Cr and 18% O, and the highest one's 100% O.", "The structure's symmetry forbids piezoelectricity.", "For comparison, the crystal was relaxed again and calculated wholly in PBEsol, with a U of 2.8 eV on Cr. Its volume there is 1.2% smaller. That gives a mean electronic permittivity of 7.86 and a static one of 10.9, with the lowest vibration at 97 cm⁻¹. That relaxation, and any run in PBEsol with phonons or Berry phases, count in this record's times, but not in its values."]}, "run_times": {"this_property": ["r²SCAN+U finite-difference Γ-point phonons with their ground state (8 atoms, 196 k-points, spin-polarised): 1.7 min on 16 vCPUs (AMD EPYC).", "r²SCAN+U single point with Berry-phase polarisation, 5 runs (8 atoms, 10×10×10 k-mesh, spin-polarised): 19 to 78 s each on 16 vCPUs (AMD EPYC), summing to 5.0 min.", "HSE06 single point (8 atoms, 49 k-points, spin-polarised): 14 s on 16 vCPUs (AMD EPYC).", "HSE06 DFPT permittivity and Born charges with their ground state (8 atoms, 49 k-points, spin-polarised): 5.5 min on 16 vCPUs (AMD EPYC).", "PBEsol+U single point, 3 runs (8 atoms, spin-polarised): from 8 s to 10 s (both of those: 400 k-points) on 4 vCPUs (AMD EPYC), summing to 27 s.", "PBEsol+U single point with band energies, 6 runs (8 atoms, 400 k-points, spin-polarised): from 8 s (bands at 15 k-points) to 18 s (bands at 33 k-points) on 4 vCPUs (AMD EPYC), summing to 85 s.", "PBEsol+U DFPT permittivity and Born charges with their ground state (8 atoms, 49 k-points, spin-polarised): 59 s on 4 vCPUs (AMD EPYC).", "PBEsol+U DFPT permittivity and Born charges with their ground state (8 atoms, 196 k-points, 448-point k-mesh for the field's response in a reduced basis, 1,600-point k-mesh for the sum of the electric susceptibility, spin-polarised): 3.0 min on 16 vCPUs (AMD EPYC).", "PBEsol+U relaxation (8 atoms, 121 k-points, spin-polarised, 5 steps): 14 s on 4 vCPUs (AMD EPYC).", "PBEsol+U DFPT Γ-point phonons, permittivity and Born charges with their ground state (8 atoms, 196 k-points, 448-point k-mesh for the field's response in a reduced basis, 1,600-point k-mesh for the sum of the electric susceptibility, spin-polarised): 4.5 min on 16 vCPUs (AMD EPYC).", "Together these used 5.6 vCPU-hours."]}}